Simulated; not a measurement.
{"formula": "Rb2KU2O7", "space_group": "Cmcm", "property": "relaxed structure and formation energy", "method": {"name": "r²SCAN+U (U = 1 eV on uranium)", "program": "dft", "known_error": "On oxides and halides of Ce and uranium in our tests, it missed measured formation enthalpies by 0.04 eV per atom on average."}, "notes": ["A learned potential took the relaxation's first steps, and DFT finished it. No distortion of lower symmetry was looked for, except any that an order of spins or orbitals brings, so the crystal may be unstable against one.", "The values with spin–orbit coupling rest on a further run, with no atom moved and the spins started along c. All the others leave it out.", "The hull is built from a list of measured and predicted phases of these elements, in the same method. Most of those were relaxed by a learned potential and then loosely by DFT, which in a few left the potential's cell as it was.", "The energies of the metals with a U, and of O₂, F₂ and Cl₂, each have a shift that is fitted to measured formation enthalpies.", "A label such as Rb1 counts that element's sites, in the structure's order.", "The formation energy is relative to bcc Rb, bcc K, uranium's fitted energy and O₂'s fitted energy.", "Our list of phases has no other structure of this formula, so none was compared.", "The moments on uranium are the spins alone, without the orbital moment, which opposes the spin and is usually as large or larger. The real moments on uranium, and their order, may be quite different, or they may vanish.", "Uranium has no stable isotope, so this crystal is radioactive.", "The formation energy isn't corrected for spin–orbit coupling.", "In our tests on UO₂, CeO₂ and CeF₃, the gap in r²SCAN+U was about 1 to 3 eV too narrow (against the measured gaps in Chen and Kaltsoyannis, J. Phys. Chem. C 126, 11426, 2022; Lukens et al., Chemical Science, 2023; and Itoh et al., Journal of Luminescence, 2009).", "With spin–orbit coupling a gap in r²SCAN+U is usually too narrow, so it needn't be nearer the real one than the gap without.", "r²SCAN+U can choose the wrong magnetic order, or give one to a crystal that really has none.", "With a U, an order of the f orbitals can distort a crystal far more than it really does."], "caution": "Some of these results are doubtful; see the notes after them.", "structure": {"cell": {"a": 6.122, "b": 22.655, "c": 6.122}, "sites": [["Rb", "4c", 0, 0.0587, 0.25], ["Rb", "4c", 0, 0.4415, 0.25], ["K", "4c", 0, 0.25, 0.25], ["U", "4c", 0, 0.6548, 0.25], ["U", "4c", 0, 0.8438, 0.25], ["O", "4c", 0, 0.5678, 0.25], ["O", "4c", 0, 0.752, 0.25], ["O", "4c", 0, 0.9299, 0.25], ["O", "16h", 0.2456, 0.1579, 0.5041]], "relaxed_in": "r²SCAN+U (U = 1 eV on uranium)", "before_relaxation": {"source": "a calculated one from the Alexandria database", "space_group": "I4/mmm", "cell": {"a": 4.349, "c": 22.92}, "sites": [["Rb", "4e", 0, 0, 0.1913], ["K", "2a", 0, 0, 0], ["U", "4e", 0, 0, 0.4061], ["O", "2b", 0, 0, 0.5], ["O", "4e", 0, 0, 0.3199], ["O", "8g", 0, 0.5, 0.092]]}}, "values": {"formation_energy_eV_per_atom": -2.937, "energy_above_hull_meV_per_atom": 27, "band_gap_eV": 1.39, "gap_is_direct": false, "least_direct_gap_eV": 1.43, "density_g_per_cm3": 6.24, "volume_Å3_per_atom": 17.69, "magnetic_order": "ferromagnetic", "kind_of_order_is_decided_in_this_method": true, "net_moment_μB_per_formula_unit": 1.0, "band_gap_with_spin_orbit_eV": 1.13, "dimensions_of_bonding": 3, "is_polar": false, "nearest_neighbours_Å": {"U–O": 1.95, "Rb–O": 2.86, "K–O": 3.01}, "neighbours": {"Rb1 and Rb2": "9 O at 2.86 to 3.12 Å", "K": "12 O (8 at 3.01 and 4 at 3.06 Å) [KO₁₂ cuboctahedron]", "U1": "6 O (1 at 1.97 and 5 at 2.20 Å) [UO₆ octahedron, uneven bonds]", "U2": "6 O (1 at 1.95, 1 at 2.08 and 4 at 2.13 Å) [UO₆ octahedron]", "O1 and O3": "1 U at 1.95 to 1.97 Å and 5 Rb at 2.86 to 3.07 Å", "O2": "2 U at 2.08 and 2.20 Å (180° apart) and 4 K at 3.06 Å", "O4": "2 U at 2.13 and 2.20 Å (177° apart), 2 K at 3.01 Å and 2 Rb at 3.12 Å"}, "shortest_distances_of_other_pairs_Å": {"K–U": 3.73, "Rb–U": 3.76}, "lowest_mixture_of_other_formulas": [{"formula": "Rb2UO4", "space_group": "I4/mmm", "share_of_atoms": 0.583, "formation_energy_eV_per_atom": -2.81, "structure_is_from": "the Materials Project"}, {"formula": "KUO3", "space_group": "Pm-3m", "share_of_atoms": 0.417, "formation_energy_eV_per_atom": -3.177, "structure_is_from": "the Materials Project"}], "energy_above_that_mixture_meV_per_atom": 27}, "notes_on_the_results": {"notes": ["The crystal's structure is within 0.1 Å of space group I4/mmm.", "The crystal's relaxation began in space group I4/mmm with 12 atoms in the primitive cell, and didn't keep that symmetry.", "Through its 6 O, each U shares corners with 5 U (U–O–U 177 to 180°). That count leaves out Rb and K.", "Occupations of the f shells' natural orbitals, out of 1 for each spin, with U = 1 eV on uranium: U2, majority 0.35, 0.26 × 2, 0.14 × 2, 0.12, 0.00 and minority 0.34, 0.25 × 2, 0.14 × 2, 0.12, 0.00; U1, majority 1.00, 0.29, 0.19 × 2, 0.09 × 2, 0.07 and minority 0.22, 0.15 × 2, 0.09 × 2, 0.07, 0.00. These 5f orbitals are found without spin–orbit coupling, which would mix them, so the real states are combinations of them.", "The electrons with a U may settle in several states, and this is the lowest that a search found in this cell. The orbitals with a U have less symmetry than the starting structure, and the atoms were free to follow.", "The band gap runs from the top of the valence bands at the zone-boundary point k = (0.5, 0.5, 0.5) in the majority spin to the bottom of the conduction bands at the zone-boundary point k = (0, 1, 0) in the other. The least direct gap within one spin lies at the zone-boundary point k = (0, 1, 0). Here k is in the reciprocal axes of the conventional cell."]}, "run_times": {"relaxation_and_ground_state": ["The learned potential PET-OMat, first guess at the structure, which DFT may not use (12 atoms): 8 s on 4 vCPUs (AMD EPYC).", "r²SCAN+U single point, 13 runs: from 18 s (12 atoms, 128 k-points, light settings) to 3.3 min (12 atoms, 100 k-points, spin-polarised, light settings) on 4 vCPUs (Intel Xeon), summing to 15 min.", "r²SCAN+U single point, 10 runs (spin-polarised): from 14 s (24 atoms, 64 k-points, light settings) to 97 s (24 atoms, 100 k-points) on 16 vCPUs, summing to 6.4 min.", "r²SCAN+U search for the lowest filling of the orbitals, 2 runs (spin-polarised, light settings): 35 s (24 atoms, 9 k-points) and 1.9 min (12 atoms, 25 k-points) on 4 vCPUs (Intel Xeon).", "r²SCAN+U relaxation, 3 runs (spin-polarised): from 43 s (12 atoms, 243 k-points, 7 steps) to 3.2 min (24 atoms, 48 k-points, 7 steps) on 16 vCPUs, summing to 5.7 min.", "r²SCAN+U single point with band energies, 3 runs (24 atoms, spin-polarised): from 27 s (24 k-points, bands at 14 k-points) to 59 s (100 k-points, bands at 48 k-points) on 16 vCPUs, summing to 2.0 min.", "r²SCAN+U+SOC single point with band energies, 2 runs (24 atoms, 24 k-points): 3.6 min (bands at 14 k-points) and 8.1 min (with a search for the band edges over many further k-points) on 16 vCPUs.", "Together these used 8.1 vCPU-hours."]}}